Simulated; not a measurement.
{"formula": "SrS", "space_group": "Fm-3m", "property": "the optical frequencies, with the atoms that move in each", "method": {"name": "lattice dynamics at Γ, starting from the crystal as relaxed in r²SCAN+rVV10", "program": "our DFT code", "run_in": "r²SCAN+rVV10", "as_run": ["Our DFT code calculated the vibrations at Γ from displacements in r²SCAN+rVV10, for the relaxed crystal."], "in_general": "The harmonic frequencies at the zone centre of the primitive cell are calculated in the ground state's own method and magnetic order, for a metal or an insulator. They leave out the longitudinal shift, anharmonicity and the rest of the zone, so they can't show that a crystal is stable. Against 15 or more crystals' measurements, r²SCAN's and HSE06's highest frequency was typically 2 or 3% off, more if soft. Our DFT code gives the force constants, or VASP the forces on displaced atoms, from which our own scripts take them. The scripts impose the crystal's symmetry and the acoustic sum rule, and find the modes."}, "notes": ["Our DFT code calculated the vibrations at Γ from displacements in r²SCAN+rVV10, for the relaxed crystal."], "values": {"lowest_optical_vibration_at_Γ_in_cm⁻¹": 191, "highest_vibration_at_Γ_without_the_longitudinal_shift_in_cm⁻¹": 191}, "structure": {"cell": {"a": 6.017}, "sites": [["Sr", "4a", 0, 0, 0], ["S", "4b", 0.5, 0.5, 0.5]], "relaxed_in": "r²SCAN+rVV10", "starting_structure": "a measured one from the Crystallography Open Database"}, "notes_on_the_results": {"notes": ["Optical vibrations at Γ in cm⁻¹: 191 (×3). Its kinetic energy is 73% S and 27% Sr. In a polar crystal these are the transverse frequencies.", "Each element's frequency in cm⁻¹, if one of its atoms moved in every primitive cell, all in step, with the other atoms held, as a root mean square over sites and directions: Sr 99 and S 163. The root mean square of all the frequencies at Γ, with the three acoustic ones as zero, is 135 cm⁻¹."]}, "run_times": {"this_calculation": ["Our DFT code, r²SCAN+rVV10 finite-difference Γ-point phonons with their ground state (2 atoms, 6×6×6 k-mesh): 28 s on 4 vCPUs (Intel Xeon)."]}}